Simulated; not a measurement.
{"material": "amorphous Y₀.₇Ta₀.₃O₁.₅₄N₀.₁₇ on GaN", "family": "amorphous insulators on GaN and silicon carbide", "design": {"channel": "GaN", "host": "Y", "guest": "Ta", "share": 0.3, "nitrogen": 0.1}, "what": "one periodic stack of amorphous Y₀.₇Ta₀.₃O₁.₅₄N₀.₁₇ and GaN(0001), with two interfaces", "formula": "Ga120Ta12Y28H18N128O69", "method": "Quenched from the melt with the learned potential PET-MAD, and partly relaxed in r²SCAN with the channel's inner planes held. The barriers use this stack's line-up, HSE06 edges for the channel, and dielectric-dependent PBE0 edges for the vibrating glass. The channel is two mirrored halves, whose backs are capped with hydrogen and face each other across a gap.", "check_against_measurements": {"summary": "Barriers for holes were compared with 18 photoemission values from three groups, mostly of simple oxides on GaN. A change of insulator within one group's values was 0.63 eV off, against 1.03 eV for predicting no change, but among the metal oxides alone it was hardly better than predicting no change. Barriers for electrons failed the same check (1.6 eV off, no better than no change), and oxynitrides, the interface's own dipole and the other properties are unchecked.", "properties": {"barrier for holes": {"bar": "missed, with an error in a change of 0.63 eV, where 0.5 was allowed and predicting no change gives 1.03", "least_change_taken_as_resolved": "0.65 eV"}}, "failed": {"barrier for electrons": "an error in a change of 1.63 eV, against a bar of 0.50 and 1.60 for predicting no change"}}, "known_limit": "Against 12 measured cases on GaN and SiC, ten of this method's conduction edges were within about 0.8 eV, as often high as low. MgO's was about 3 eV too low, and that of an oxide of Al and Ti 1.5 eV too high. So a change in the barrier for electrons between insulators was no better than predicting none.", "caveats": ["By our own rule, a cell is partly crystallised if its cations' strongest Bragg peak is over half a perfect crystal's. Glassy ones have 0.15 to 0.4 of it, and some lie between.", "The hybrid's gaps of these glasses can miss those of real films by about 2 eV either way. Silica's is 9.9 eV against a measured 8.9 (Afanas'ev and Stesmans, 2000), and MgO's barriers on GaN are 2.3 eV for holes and 0.1 for electrons, against a measured 1.2 and 2.8 (Supardan and colleagues, 2019)."], "quench_ps": 13.8, "partly_crystallised": false, "strongest_bragg_peak_of_the_cations": 0.293, "barriers_ev": {"electrons": 1.651, "holes": 0.464}, "r2scan_gap_at_one_k_point_ev": 0.141, "largest_force_left_ev_angstrom": 0.102, "structure_from_learned_potential": {"lattice_angstrom": [[9.567, 5.524, 0.0], [-9.567, 5.524, 0.0], [0.0, 0.0, 48.095]], "sites_fractional": [["Ga", 0.004, 0.499, 0.5857], ["Ga", 0.1582, 0.8297, 0.5858], ["Ga", 0.0106, 0.0161, 0.5887], ["Ga", 0.1748, 0.3421, 0.5831], ["Ga", 0.3409, 0.6742, 0.5853], ["Ga", 0.3374, 0.1599, 0.585], ["Ga", 0.5046, 0.5022, 0.5832], ["Ga", 0.6806, 0.8384, 0.5838], ["Ga", 0.5013, 0.997, 0.5818], ["Ga", 0.6694, 0.3372, 0.5821], ["Ga", 0.835, 0.6672, 0.5832], ["Ga", 0.8282, 0.1623, 0.58], ["N", 0.1689, 0.6672, 0.5717], ["N", 0.3312, 0.9929, 0.5706], ["N", 0.1766, 0.1736, 0.5712], ["N", 0.3393, 0.5077, 0.5701], ["N", 0.5092, 0.8352, 0.5704], ["N", 0.5008, 0.3321, 0.5706], ["N", 0.6692, 0.6662, 0.5695], ["N", 0.8425, 0.0039, 0.5695], ["N", 0.6638, 0.1682, 0.569], ["N", 0.8387, 0.5005, 0.5704], ["N", 0.9996, 0.8409, 0.5714], ["N", 0.0011, 0.3321, 0.5707], ["Ga", 0.1671, 0.6671, 0.5306], ["Ga", 0.3321, 0.9987, 0.5298], ["Ga", 0.1671, 0.1665, 0.5304], ["Ga", 0.3343, 0.5015, 0.5296], ["Ga", 0.5012, 0.8328, 0.5297], ["Ga", 0.4993, 0.3328, 0.5297], ["Ga", 0.667, 0.6666, 0.5294], ["Ga", 0.8353, 0.9995, 0.5294], ["Ga", 0.6659, 0.1668, 0.5286], ["Ga", 0.8347, 0.5005, 0.5296], ["Ga", 0.0003, 0.8355, 0.5306], ["Ga", 0.0008, 0.334, 0.5296], ["N", 0.0, 0.5, 0.5161], ["N", 0.1667, 0.8333, 0.5161], ["N", 0.0, 0.0, 0.5161], ["N", 0.1667, 0.3333, 0.5161], ["N", 0.3333, 0.6667, 0.5161], ["N", 0.3333, 0.1667, 0.5161], ["N", 0.5, 0.5, 0.5161], ["N", 0.6667, 0.8333, 0.5161], ["N", 0.5, 0.0, 0.5161], ["N", 0.6667, 0.3333, 0.5161], ["N", 0.8333, 0.6667, 0.5161], ["N", 0.8333, 0.1667, 0.5161], ["Ga", 0.0, 0.5, 0.4754], ["Ga", 0.1667, 0.8333, 0.4754], ["Ga", 0.0, 0.0, 0.4754], ["Ga", 0.1667, 0.3333, 0.4754], ["Ga", 0.3333, 0.6667, 0.4754], ["Ga", 0.3333, 0.1667, 0.4754], ["Ga", 0.5, 0.5, 0.4754], ["Ga", 0.6667, 0.8333, 0.4754], ["Ga", 0.5, 0.0, 0.4754], ["Ga", 0.6667, 0.3333, 0.4754], ["Ga", 0.8333, 0.6667, 0.4754], ["Ga", 0.8333, 0.1667, 0.4754], ["N", 0.1667, 0.6667, 0.4621], ["N", 0.3333, 1.0, 0.4621], ["N", 0.1667, 0.1667, 0.4621], ["N", 0.3333, 0.5, 0.4621], ["N", 0.5, 0.8333, 0.4621], ["N", 0.5, 0.3333, 0.4621], ["N", 0.6667, 0.6667, 0.4621], ["N", 0.8333, 1.0, 0.4621], ["N", 0.6667, 0.1667, 0.4621], ["N", 0.8333, 0.5, 0.4621], ["N", 0.0, 0.8333, 0.4621], ["N", 1.0, 0.3333, 0.4621], ["Ga", 0.1667, 0.6667, 0.4214], ["Ga", 0.3333, 1.0, 0.4214], ["Ga", 0.1667, 0.1667, 0.4214], ["Ga", 0.3333, 0.5, 0.4214], ["Ga", 0.5, 0.8333, 0.4214], ["Ga", 0.5, 0.3333, 0.4214], ["Ga", 0.6667, 0.6667, 0.4214], ["Ga", 0.8333, 1.0, 0.4214], ["Ga", 0.6667, 0.1667, 0.4214], ["Ga", 0.8333, 0.5, 0.4214], ["Ga", 0.0, 0.8333, 0.4214], ["Ga", 1.0, 0.3333, 0.4214], ["N", 0.0, 0.5, 0.4081], ["N", 0.1667, 0.8333, 0.4081], ["N", 0.0, 0.0, 0.4081], ["N", 0.1667, 0.3333, 0.4081], ["N", 0.3333, 0.6667, 0.4081], ["N", 0.3333, 0.1667, 0.4081], ["N", 0.5, 0.5, 0.4081], ["N", 0.6667, 0.8333, 0.4081], ["N", 0.5, 0.0, 0.4081], ["N", 0.6667, 0.3333, 0.4081], ["N", 0.8333, 0.6667, 0.4081], ["N", 0.8333, 0.1667, 0.4081], ["Ga", 0.0, 0.5, 0.3674], ["Ga", 0.1667, 0.8333, 0.3674], ["Ga", 0.0, 0.0, 0.3674], ["Ga", 0.1667, 0.3333, 0.3674], ["Ga", 0.3333, 0.6667, 0.3674], ["Ga", 0.3333, 0.1667, 0.3674], ["Ga", 0.5, 0.5, 0.3674], ["Ga", 0.6667, 0.8333, 0.3674], ["Ga", 0.5, 0.0, 0.3674], ["Ga", 0.6667, 0.3333, 0.3674], ["Ga", 0.8333, 0.6667, 0.3674], ["Ga", 0.8333, 0.1667, 0.3674], ["N", 0.1667, 0.6667, 0.3541], ["N", 0.3333, 1.0, 0.3541], ["N", 0.1667, 0.1667, 0.3541], ["N", 0.3333, 0.5, 0.3541], ["N", 0.5, 0.8333, 0.3541], ["N", 0.5, 0.3333, 0.3541], ["N", 0.6667, 0.6667, 0.3541], ["N", 0.8333, 1.0, 0.3541], ["N", 0.6667, 0.1667, 0.3541], ["N", 0.8333, 0.5, 0.3541], ["N", 0.0, 0.8333, 0.3541], ["N", 1.0, 0.3333, 0.3541], ["H", 0.3333, 1.0, 0.3329], ["H", 0.1667, 0.1667, 0.3329], ["H", 0.3333, 0.5, 0.3329], ["H", 0.5, 0.8333, 0.3329], ["H", 0.6667, 0.6667, 0.3329], ["H", 0.6667, 0.1667, 0.3329], ["H", 0.8333, 0.5, 0.3329], ["H", 0.0, 0.8333, 0.3329], ["H", 1.0, 0.3333, 0.3329], ["Ga", 0.991, 0.4937, 0.9986], ["Ga", 0.1631, 0.8306, 0.0016], ["Ga", 0.9977, 0.0004, 0.0073], ["Ga", 0.1605, 0.3298, 0.9963], ["Ga", 0.3308, 0.6632, 0.007], ["Ga", 0.3298, 0.1639, 0.0027], ["Ga", 0.4945, 0.491, 0.9993], ["Ga", 0.6627, 0.8298, 0.9979], ["Ga", 0.4937, 0.9983, 0.9985], ["Ga", 0.6608, 0.3307, 0.0023], ["Ga", 0.8336, 0.6661, 0.0019], ["Ga", 0.8261, 0.1689, 0.9973], ["N", 0.1609, 0.6605, 0.0132], ["N", 0.3291, 0.995, 0.0142], ["N", 0.1624, 0.1683, 0.0144], ["N", 0.3282, 0.4947, 0.0133], ["N", 0.4987, 0.8323, 0.0129], ["N", 0.4954, 0.3298, 0.0153], ["N", 0.6628, 0.6644, 0.0125], ["N", 0.828, 0.9999, 0.0116], ["N", 0.6601, 0.1607, 0.0136], ["N", 0.8316, 0.4996, 0.0144], ["N", 0.9988, 0.834, 0.0151], ["N", 0.9955, 0.33, 0.0118], ["Ga", 0.1642, 0.6651, 0.0547], ["Ga", 0.3339, 0.9997, 0.0543], ["Ga", 0.1677, 0.1689, 0.0549], ["Ga", 0.3327, 0.4971, 0.0543], ["Ga", 0.5016, 0.8353, 0.0543], ["Ga", 0.5002, 0.3335, 0.0549], ["Ga", 0.6656, 0.6661, 0.0534], ["Ga", 0.8307, 0.0006, 0.054], ["Ga", 0.666, 0.1657, 0.0538], ["Ga", 0.8334, 0.4996, 0.0545], ["Ga", 0.9999, 0.8324, 0.0555], ["Ga", 0.9997, 0.3327, 0.0528], ["N", 0.0, 0.5, 0.0673], ["N", 0.1667, 0.8333, 0.0673], ["N", 0.0, 0.0, 0.0673], ["N", 0.1667, 0.3333, 0.0673], ["N", 0.3333, 0.6667, 0.0673], ["N", 0.3333, 0.1667, 0.0673], ["N", 0.5, 0.5, 0.0673], ["N", 0.6667, 0.8333, 0.0673], ["N", 0.5, 0.0, 0.0673], ["N", 0.6667, 0.3333, 0.0673], ["N", 0.8333, 0.6667, 0.0673], ["N", 0.8333, 0.1667, 0.0673], ["Ga", 0.0, 0.5, 0.108], ["Ga", 0.1667, 0.8333, 0.108], ["Ga", 0.0, 0.0, 0.108], ["Ga", 0.1667, 0.3333, 0.108], ["Ga", 0.3333, 0.6667, 0.108], ["Ga", 0.3333, 0.1667, 0.108], ["Ga", 0.5, 0.5, 0.108], ["Ga", 0.6667, 0.8333, 0.108], ["Ga", 0.5, 0.0, 0.108], ["Ga", 0.6667, 0.3333, 0.108], ["Ga", 0.8333, 0.6667, 0.108], ["Ga", 0.8333, 0.1667, 0.108], ["N", 0.1667, 0.6667, 0.1213], ["N", 0.3333, 1.0, 0.1213], ["N", 0.1667, 0.1667, 0.1213], ["N", 0.3333, 0.5, 0.1213], ["N", 0.5, 0.8333, 0.1213], ["N", 0.5, 0.3333, 0.1213], ["N", 0.6667, 0.6667, 0.1213], ["N", 0.8333, 1.0, 0.1213], ["N", 0.6667, 0.1667, 0.1213], ["N", 0.8333, 0.5, 0.1213], ["N", 0.0, 0.8333, 0.1213], ["N", 1.0, 0.3333, 0.1213], ["Ga", 0.1667, 0.6667, 0.162], ["Ga", 0.3333, 1.0, 0.162], ["Ga", 0.1667, 0.1667, 0.162], ["Ga", 0.3333, 0.5, 0.162], ["Ga", 0.5, 0.8333, 0.162], ["Ga", 0.5, 0.3333, 0.162], ["Ga", 0.6667, 0.6667, 0.162], ["Ga", 0.8333, 1.0, 0.162], ["Ga", 0.6667, 0.1667, 0.162], ["Ga", 0.8333, 0.5, 0.162], ["Ga", 0.0, 0.8333, 0.162], ["Ga", 1.0, 0.3333, 0.162], ["N", 0.0, 0.5, 0.1753], ["N", 0.1667, 0.8333, 0.1753], ["N", 0.0, 0.0, 0.1753], ["N", 0.1667, 0.3333, 0.1753], ["N", 0.3333, 0.6667, 0.1753], ["N", 0.3333, 0.1667, 0.1753], ["N", 0.5, 0.5, 0.1753], ["N", 0.6667, 0.8333, 0.1753], ["N", 0.5, 0.0, 0.1753], ["N", 0.6667, 0.3333, 0.1753], ["N", 0.8333, 0.6667, 0.1753], ["N", 0.8333, 0.1667, 0.1753], ["Ga", 0.0, 0.5, 0.216], ["Ga", 0.1667, 0.8333, 0.216], ["Ga", 0.0, 0.0, 0.216], ["Ga", 0.1667, 0.3333, 0.216], ["Ga", 0.3333, 0.6667, 0.216], ["Ga", 0.3333, 0.1667, 0.216], ["Ga", 0.5, 0.5, 0.216], ["Ga", 0.6667, 0.8333, 0.216], ["Ga", 0.5, 0.0, 0.216], ["Ga", 0.6667, 0.3333, 0.216], ["Ga", 0.8333, 0.6667, 0.216], ["Ga", 0.8333, 0.1667, 0.216], ["N", 0.1667, 0.6667, 0.2293], ["N", 0.3333, 1.0, 0.2293], ["N", 0.1667, 0.1667, 0.2293], ["N", 0.3333, 0.5, 0.2293], ["N", 0.5, 0.8333, 0.2293], ["N", 0.5, 0.3333, 0.2293], ["N", 0.6667, 0.6667, 0.2293], ["N", 0.8333, 1.0, 0.2293], ["N", 0.6667, 0.1667, 0.2293], ["N", 0.8333, 0.5, 0.2293], ["N", 0.0, 0.8333, 0.2293], ["N", 1.0, 0.3333, 0.2293], ["H", 0.3333, 1.0, 0.2505], ["H", 0.1667, 0.1667, 0.2505], ["H", 0.3333, 0.5, 0.2505], ["H", 0.5, 0.8333, 0.2505], ["H", 0.6667, 0.6667, 0.2505], ["H", 0.6667, 0.1667, 0.2505], ["H", 0.8333, 0.5, 0.2505], ["H", 0.0, 0.8333, 0.2505], ["H", 1.0, 0.3333, 0.2505], ["O", 0.3513, 0.1462, 0.6234], ["Y", 0.3452, 0.0553, 0.7631], ["O", 0.718, 0.3329, 0.8026], ["O", 0.0031, 0.4796, 0.6242], ["O", 0.1349, 0.6411, 0.9203], ["N", 0.1407, 0.0587, 0.7925], ["O", 0.1353, 0.8246, 0.6239], ["Y", 0.1377, 0.446, 0.9185], ["O", 0.572, 0.8638, 0.7204], ["Y", 0.9858, 0.222, 0.6398], ["N", 0.5322, 0.1219, 0.6731], ["N", 0.1748, 0.327, 0.9578], ["Ta", 0.3279, 0.3163, 0.9414], ["O", 0.6746, 0.0487, 0.8202], ["N", 0.4867, 0.4653, 0.9611], ["N", 0.0159, 0.4485, 0.7329], ["O", 0.9977, 0.5093, 0.7889], ["Y", 0.6678, 0.6431, 0.9418], ["O", 0.3924, 0.2834, 0.6836], ["Y", 0.1679, 0.738, 0.7915], ["Y", 0.1967, 0.5671, 0.6527], ["O", 0.592, 0.7654, 0.7768], ["O", 0.0976, 0.3316, 0.6811], ["Ta", 0.7155, 0.5097, 0.8824], ["O", 0.4238, 0.2178, 0.8024], ["Y", 0.7411, 0.8328, 0.8674], ["Y", 0.3667, 0.124, 0.8726], ["O", 0.5006, 0.4949, 0.6218], ["Y", 0.6454, 0.9987, 0.9337], ["O", 0.9861, 0.7616, 0.808], ["O", 0.4587, 0.2076, 0.7311], ["Ta", 0.2714, 0.2495, 0.8122], ["O", 0.2053, 0.8386, 0.7507], ["O", 0.1865, 0.372, 0.622], ["O", 0.9435, 0.7257, 0.6813], ["O", 0.554, 0.1575, 0.8497], ["O", 0.3385, 0.5834, 0.7391], ["O", 0.7873, 0.1362, 0.6184], ["O", 0.4694, 0.975, 0.9608], ["O", 0.1762, 0.9167, 0.8518], ["Y", 0.32, 0.9381, 0.6467], ["Y", 0.992, 0.0732, 0.7403], ["Ta", 0.6553, 0.1681, 0.6401], ["O", 0.9676, 0.4894, 0.9603], ["O", 0.7346, 0.2776, 0.7193], ["O", 0.3154, 0.1705, 0.9138], ["Y", 0.0883, 0.6929, 0.7099], ["O", 0.0539, 0.819, 0.9115], ["Ta", 0.7875, 0.3387, 0.9359], ["O", 0.7311, 0.9937, 0.8924], ["O", 0.3096, 0.1528, 0.9656], ["O", 0.6422, 0.6526, 0.8976], ["O", 0.3645, 0.6999, 0.6238], ["O", 0.6602, 0.8293, 0.9594], ["Y", 0.8524, 0.513, 0.6498], ["Y", 0.3345, 0.4143, 0.7086], ["O", 0.6469, 0.193, 0.9146], ["O", 0.8625, 0.8531, 0.7264], ["Y", 0.1468, 0.4688, 0.8341], ["Y", 0.1875, 0.7502, 0.8785], ["O", 0.3428, 0.4246, 0.8322], ["Ta", 0.5734, 0.1468, 0.8098], ["O", 0.2388, 0.5573, 0.8759], ["O", 0.7183, 0.7425, 0.6747], ["O", 0.1831, 0.2804, 0.7416], ["O", 0.2487, 0.7681, 0.6776], ["O", 0.0834, 0.6257, 0.8411], ["O", 0.3835, 0.9392, 0.8053], ["Ta", 0.064, 0.9381, 0.8243], ["O", 0.5102, 0.0036, 0.6214], ["Y", 0.7637, 0.197, 0.872], ["O", 0.1408, 0.8095, 0.964], ["Y", 0.6878, 0.0706, 0.7361], ["O", 0.8173, 0.2596, 0.6652], ["N", 0.0282, 0.0574, 0.6282], ["O", 0.0035, 0.5138, 0.6805], ["Y", 0.8751, 0.5352, 0.8251], ["N", 0.5859, 0.5825, 0.7247], ["O", 0.364, 0.5298, 0.671], ["Ta", 0.7784, 0.6834, 0.7072], ["O", 0.7154, 0.8344, 0.621], ["O", 0.9426, 0.2772, 0.8437], ["O", 0.831, 0.6481, 0.6212], ["O", 0.208, 0.1554, 0.8453], ["O", 0.9191, 0.3258, 0.9094], ["Y", 0.428, 0.532, 0.8717], ["O", 0.91, 0.9589, 0.8363], ["Y", 0.2998, 0.9884, 0.9365], ["Y", 0.1583, 0.4445, 0.7643], ["O", 0.7975, 0.6529, 0.8555], ["O", 0.6913, 0.454, 0.6855], ["O", 0.3241, 0.4241, 0.9104], ["O", 0.5424, 0.7404, 0.8491], ["O", 0.5671, 0.1018, 0.7698], ["Y", 0.8288, 0.4288, 0.7549], ["O", 0.2836, 0.6279, 0.7999], ["O", 0.1272, 0.3007, 0.8007], ["O", 0.8514, 0.0956, 0.7673], ["O", 0.7984, 0.1753, 0.9595], ["N", 0.8034, 0.5246, 0.9199], ["Y", 0.3321, 0.3129, 0.641], ["O", 0.3577, 0.9442, 0.8963], ["O", 0.8621, 0.6956, 0.9642], ["O", 0.8854, 0.1427, 0.7125], ["O", 0.5256, 0.386, 0.877], ["O", 0.7919, 0.4132, 0.8646], ["Ta", 0.5529, 0.2702, 0.6965], ["Y", 0.5418, 0.6805, 0.6448], ["Y", 0.9031, 0.1273, 0.8105], ["O", 0.8717, 0.6109, 0.7333], ["Ta", 0.9971, 0.6771, 0.937], ["O", 0.6757, 0.3287, 0.6229], ["Y", 0.4943, 0.8094, 0.8103], ["Ta", 0.5327, 0.7061, 0.7403], ["O", 0.6726, 0.335, 0.9651], ["Y", 0.9017, 0.8393, 0.6436], ["Ta", 0.9437, 0.3343, 0.7002]]}, "structure_after_r2scan": {"lattice_angstrom": [[9.567, 5.524, 0.0], [-9.567, 5.524, 0.0], [0.0, 0.0, 48.095]], "sites_fractional": [["Ga", 0.0038, 0.4995, 0.5854], ["Ga", 0.1599, 0.8313, 0.5851], ["Ga", 0.0088, 0.0146, 0.5874], ["Ga", 0.1737, 0.3408, 0.5829], ["Ga", 0.34, 0.6736, 0.585], ["Ga", 0.3364, 0.1614, 0.5846], ["Ga", 0.505, 0.504, 0.5827], ["Ga", 0.6794, 0.8377, 0.5832], ["Ga", 0.5013, 0.9979, 0.5816], ["Ga", 0.6693, 0.3374, 0.5817], ["Ga", 0.8353, 0.6671, 0.5828], ["Ga", 0.8288, 0.1628, 0.5799], ["N", 0.1689, 0.6676, 0.5714], ["N", 0.3323, 0.9949, 0.5703], ["N", 0.1758, 0.1735, 0.5707], ["N", 0.3385, 0.5072, 0.57], ["N", 0.5085, 0.8356, 0.5702], ["N", 0.5011, 0.3334, 0.5704], ["N", 0.67, 0.6666, 0.5691], ["N", 0.8407, 0.0037, 0.569], ["N", 0.6641, 0.1686, 0.5688], ["N", 0.8386, 0.5005, 0.5701], ["N", 0.9996, 0.8401, 0.5709], ["N", 0.0011, 0.3325, 0.5705], ["Ga", 0.1671, 0.6671, 0.5305], ["Ga", 0.3323, 0.999, 0.5298], ["Ga", 0.1672, 0.1668, 0.5302], ["Ga", 0.3341, 0.5015, 0.5297], ["Ga", 0.5011, 0.8329, 0.5297], ["Ga", 0.4993, 0.333, 0.5297], ["Ga", 0.6672, 0.6667, 0.5292], ["Ga", 0.835, 0.9995, 0.5293], ["Ga", 0.6658, 0.1669, 0.5286], ["Ga", 0.8348, 0.5006, 0.5296], ["Ga", 0.0002, 0.8353, 0.5304], ["Ga", 0.0008, 0.3341, 0.5297], ["N", 0.0, 0.5, 0.5161], ["N", 0.1667, 0.8333, 0.5161], ["N", 0.0, 0.0, 0.5161], ["N", 0.1667, 0.3333, 0.5161], ["N", 0.3333, 0.6667, 0.5161], ["N", 0.3333, 0.1667, 0.5161], ["N", 0.5, 0.5, 0.5161], ["N", 0.6667, 0.8333, 0.5161], ["N", 0.5, 0.0, 0.5161], ["N", 0.6667, 0.3333, 0.5161], ["N", 0.8333, 0.6667, 0.5161], ["N", 0.8333, 0.1667, 0.5161], ["Ga", 0.0, 0.5, 0.4754], ["Ga", 0.1667, 0.8333, 0.4754], ["Ga", 0.0, 0.0, 0.4754], ["Ga", 0.1667, 0.3333, 0.4754], ["Ga", 0.3333, 0.6667, 0.4754], ["Ga", 0.3333, 0.1667, 0.4754], ["Ga", 0.5, 0.5, 0.4754], ["Ga", 0.6667, 0.8333, 0.4754], ["Ga", 0.5, 0.0, 0.4754], ["Ga", 0.6667, 0.3333, 0.4754], ["Ga", 0.8333, 0.6667, 0.4754], ["Ga", 0.8333, 0.1667, 0.4754], ["N", 0.1667, 0.6667, 0.4621], ["N", 0.3333, 1.0, 0.4621], ["N", 0.1667, 0.1667, 0.4621], ["N", 0.3333, 0.5, 0.4621], ["N", 0.5, 0.8333, 0.4621], ["N", 0.5, 0.3333, 0.4621], ["N", 0.6667, 0.6667, 0.4621], ["N", 0.8333, 1.0, 0.4621], ["N", 0.6667, 0.1667, 0.4621], ["N", 0.8333, 0.5, 0.4621], ["N", 0.0, 0.8333, 0.4621], ["N", 1.0, 0.3333, 0.4621], ["Ga", 0.1667, 0.6667, 0.4214], ["Ga", 0.3333, 1.0, 0.4214], ["Ga", 0.1667, 0.1667, 0.4214], ["Ga", 0.3333, 0.5, 0.4214], ["Ga", 0.5, 0.8333, 0.4214], ["Ga", 0.5, 0.3333, 0.4214], ["Ga", 0.6667, 0.6667, 0.4214], ["Ga", 0.8333, 1.0, 0.4214], ["Ga", 0.6667, 0.1667, 0.4214], ["Ga", 0.8333, 0.5, 0.4214], ["Ga", 0.0, 0.8333, 0.4214], ["Ga", 1.0, 0.3333, 0.4214], ["N", 0.0, 0.5, 0.4081], ["N", 0.1667, 0.8333, 0.4081], ["N", 0.0, 0.0, 0.4081], ["N", 0.1667, 0.3333, 0.4081], ["N", 0.3333, 0.6667, 0.4081], ["N", 0.3333, 0.1667, 0.4081], ["N", 0.5, 0.5, 0.4081], ["N", 0.6667, 0.8333, 0.4081], ["N", 0.5, 0.0, 0.4081], ["N", 0.6667, 0.3333, 0.4081], ["N", 0.8333, 0.6667, 0.4081], ["N", 0.8333, 0.1667, 0.4081], ["Ga", 0.0, 0.5, 0.3674], ["Ga", 0.1667, 0.8333, 0.3674], ["Ga", 0.0, 0.0, 0.3674], ["Ga", 0.1667, 0.3333, 0.3674], ["Ga", 0.3333, 0.6667, 0.3674], ["Ga", 0.3333, 0.1667, 0.3674], ["Ga", 0.5, 0.5, 0.3674], ["Ga", 0.6667, 0.8333, 0.3674], ["Ga", 0.5, 0.0, 0.3674], ["Ga", 0.6667, 0.3333, 0.3674], ["Ga", 0.8333, 0.6667, 0.3674], ["Ga", 0.8333, 0.1667, 0.3674], ["N", 0.1667, 0.6667, 0.3541], ["N", 0.3333, 1.0, 0.3541], ["N", 0.1667, 0.1667, 0.3541], ["N", 0.3333, 0.5, 0.3541], ["N", 0.5, 0.8333, 0.3541], ["N", 0.5, 0.3333, 0.3541], ["N", 0.6667, 0.6667, 0.3541], ["N", 0.8333, 1.0, 0.3541], ["N", 0.6667, 0.1667, 0.3541], ["N", 0.8333, 0.5, 0.3541], ["N", 0.0, 0.8333, 0.3541], ["N", 1.0, 0.3333, 0.3541], ["H", 0.3333, 1.0, 0.3329], ["H", 0.1667, 0.1667, 0.3329], ["H", 0.3333, 0.5, 0.3329], ["H", 0.5, 0.8333, 0.3329], ["H", 0.6667, 0.6667, 0.3329], ["H", 0.6667, 0.1667, 0.3329], ["H", 0.8333, 0.5, 0.3329], ["H", 0.0, 0.8333, 0.3329], ["H", 1.0, 0.3333, 0.3329], ["Ga", 0.9916, 0.4945, 0.998], ["Ga", 0.1639, 0.833, 1.0], ["Ga", 0.9988, 0.0013, 0.0066], ["Ga", 0.161, 0.3305, 0.9956], ["Ga", 0.3313, 0.6642, 0.0062], ["Ga", 0.3315, 0.1659, 0.0025], ["Ga", 0.4943, 0.4916, 0.9986], ["Ga", 0.664, 0.8305, 0.9974], ["Ga", 0.4966, 0.9991, 0.9983], ["Ga", 0.6613, 0.3314, 0.0018], ["Ga", 0.8349, 0.6668, 0.0014], ["Ga", 0.8279, 0.1703, 0.9972], ["N", 0.1614, 0.6629, 0.0124], ["N", 0.3306, 0.9959, 0.0136], ["N", 0.1636, 0.169, 0.0141], ["N", 0.3286, 0.4956, 0.013], ["N", 0.4999, 0.8327, 0.0127], ["N", 0.4968, 0.3315, 0.0151], ["N", 0.6638, 0.6649, 0.0122], ["N", 0.8292, 0.0009, 0.0116], ["N", 0.662, 0.1623, 0.0135], ["N", 0.8323, 0.5, 0.0141], ["N", 0.0002, 0.8349, 0.0147], ["N", 0.9969, 0.3317, 0.0117], ["Ga", 0.164, 0.6655, 0.0541], ["Ga", 0.3338, 0.9995, 0.0539], ["Ga", 0.1677, 0.169, 0.0546], ["Ga", 0.3327, 0.4972, 0.0539], ["Ga", 0.5016, 0.8352, 0.054], ["Ga", 0.5004, 0.3338, 0.0546], ["Ga", 0.6656, 0.6661, 0.0531], ["Ga", 0.8309, 0.0007, 0.0537], ["Ga", 0.6661, 0.166, 0.0536], ["Ga", 0.8334, 0.4996, 0.0541], ["Ga", 0.0002, 0.8325, 0.0551], ["Ga", 0.9999, 0.333, 0.0526], ["N", 0.0, 0.5, 0.0673], ["N", 0.1667, 0.8333, 0.0673], ["N", 0.0, 0.0, 0.0673], ["N", 0.1667, 0.3333, 0.0673], ["N", 0.3333, 0.6667, 0.0673], ["N", 0.3333, 0.1667, 0.0673], ["N", 0.5, 0.5, 0.0673], ["N", 0.6667, 0.8333, 0.0673], ["N", 0.5, 0.0, 0.0673], ["N", 0.6667, 0.3333, 0.0673], ["N", 0.8333, 0.6667, 0.0673], ["N", 0.8333, 0.1667, 0.0673], ["Ga", 0.0, 0.5, 0.108], ["Ga", 0.1667, 0.8333, 0.108], ["Ga", 0.0, 0.0, 0.108], ["Ga", 0.1667, 0.3333, 0.108], ["Ga", 0.3333, 0.6667, 0.108], ["Ga", 0.3333, 0.1667, 0.108], ["Ga", 0.5, 0.5, 0.108], ["Ga", 0.6667, 0.8333, 0.108], ["Ga", 0.5, 0.0, 0.108], ["Ga", 0.6667, 0.3333, 0.108], ["Ga", 0.8333, 0.6667, 0.108], ["Ga", 0.8333, 0.1667, 0.108], ["N", 0.1667, 0.6667, 0.1213], ["N", 0.3333, 1.0, 0.1213], ["N", 0.1667, 0.1667, 0.1213], ["N", 0.3333, 0.5, 0.1213], ["N", 0.5, 0.8333, 0.1213], ["N", 0.5, 0.3333, 0.1213], ["N", 0.6667, 0.6667, 0.1213], ["N", 0.8333, 1.0, 0.1213], ["N", 0.6667, 0.1667, 0.1213], ["N", 0.8333, 0.5, 0.1213], ["N", 0.0, 0.8333, 0.1213], ["N", 1.0, 0.3333, 0.1213], ["Ga", 0.1667, 0.6667, 0.162], ["Ga", 0.3333, 1.0, 0.162], ["Ga", 0.1667, 0.1667, 0.162], ["Ga", 0.3333, 0.5, 0.162], ["Ga", 0.5, 0.8333, 0.162], ["Ga", 0.5, 0.3333, 0.162], ["Ga", 0.6667, 0.6667, 0.162], ["Ga", 0.8333, 1.0, 0.162], ["Ga", 0.6667, 0.1667, 0.162], ["Ga", 0.8333, 0.5, 0.162], ["Ga", 0.0, 0.8333, 0.162], ["Ga", 1.0, 0.3333, 0.162], ["N", 0.0, 0.5, 0.1753], ["N", 0.1667, 0.8333, 0.1753], ["N", 0.0, 0.0, 0.1753], ["N", 0.1667, 0.3333, 0.1753], ["N", 0.3333, 0.6667, 0.1753], ["N", 0.3333, 0.1667, 0.1753], ["N", 0.5, 0.5, 0.1753], ["N", 0.6667, 0.8333, 0.1753], ["N", 0.5, 0.0, 0.1753], ["N", 0.6667, 0.3333, 0.1753], ["N", 0.8333, 0.6667, 0.1753], ["N", 0.8333, 0.1667, 0.1753], ["Ga", 0.0, 0.5, 0.216], ["Ga", 0.1667, 0.8333, 0.216], ["Ga", 0.0, 0.0, 0.216], ["Ga", 0.1667, 0.3333, 0.216], ["Ga", 0.3333, 0.6667, 0.216], ["Ga", 0.3333, 0.1667, 0.216], ["Ga", 0.5, 0.5, 0.216], ["Ga", 0.6667, 0.8333, 0.216], ["Ga", 0.5, 0.0, 0.216], ["Ga", 0.6667, 0.3333, 0.216], ["Ga", 0.8333, 0.6667, 0.216], ["Ga", 0.8333, 0.1667, 0.216], ["N", 0.1667, 0.6667, 0.2293], ["N", 0.3333, 1.0, 0.2293], ["N", 0.1667, 0.1667, 0.2293], ["N", 0.3333, 0.5, 0.2293], ["N", 0.5, 0.8333, 0.2293], ["N", 0.5, 0.3333, 0.2293], ["N", 0.6667, 0.6667, 0.2293], ["N", 0.8333, 1.0, 0.2293], ["N", 0.6667, 0.1667, 0.2293], ["N", 0.8333, 0.5, 0.2293], ["N", 0.0, 0.8333, 0.2293], ["N", 1.0, 0.3333, 0.2293], ["H", 0.3333, 1.0, 0.2505], ["H", 0.1667, 0.1667, 0.2505], ["H", 0.3333, 0.5, 0.2505], ["H", 0.5, 0.8333, 0.2505], ["H", 0.6667, 0.6667, 0.2505], ["H", 0.6667, 0.1667, 0.2505], ["H", 0.8333, 0.5, 0.2505], ["H", 0.0, 0.8333, 0.2505], ["H", 1.0, 0.3333, 0.2505], ["O", 0.3502, 0.1527, 0.6228], ["Y", 0.347, 0.0589, 0.7633], ["O", 0.7217, 0.3415, 0.8022], ["O", 0.0041, 0.4836, 0.6237], ["O", 0.1395, 0.6453, 0.9203], ["N", 0.1412, 0.0638, 0.7921], ["O", 0.142, 0.8317, 0.6228], ["Y", 0.1383, 0.448, 0.9179], ["O", 0.572, 0.8736, 0.7162], ["Y", 0.9861, 0.2188, 0.6406], ["N", 0.5313, 0.128, 0.6721], ["N", 0.1714, 0.325, 0.957], ["Ta", 0.3278, 0.3187, 0.9411], ["O", 0.6786, 0.0583, 0.8198], ["N", 0.4872, 0.4693, 0.9602], ["N", 0.0148, 0.4512, 0.7327], ["O", 0.0023, 0.5182, 0.7883], ["Y", 0.6709, 0.6434, 0.9416], ["O", 0.3968, 0.29, 0.6838], ["Y", 0.1719, 0.7462, 0.7924], ["Y", 0.1946, 0.5665, 0.6527], ["O", 0.5939, 0.8022, 0.7734], ["O", 0.0971, 0.3345, 0.681], ["Ta", 0.717, 0.5139, 0.8821], ["O", 0.4267, 0.2256, 0.8021], ["Y", 0.7469, 0.8373, 0.8677], ["Y", 0.367, 0.127, 0.872], ["O", 0.5034, 0.5035, 0.6211], ["Y", 0.657, 0.0013, 0.9335], ["O", 0.9873, 0.7692, 0.8075], ["O", 0.4551, 0.2074, 0.731], ["Ta", 0.2735, 0.2553, 0.8122], ["O", 0.2078, 0.8414, 0.7509], ["O", 0.1844, 0.3679, 0.6216], ["O", 0.9433, 0.7263, 0.6813], ["O", 0.5547, 0.1616, 0.8497], ["O", 0.3337, 0.595, 0.7365], ["O", 0.7908, 0.1418, 0.618], ["O", 0.4794, 0.9768, 0.9605], ["O", 0.183, 0.9214, 0.8504], ["Y", 0.3203, 0.9419, 0.6472], ["Y", 0.0006, 0.084, 0.7414], ["Ta", 0.657, 0.1713, 0.6399], ["O", 0.969, 0.4902, 0.9596], ["O", 0.7356, 0.2779, 0.7191], ["O", 0.3184, 0.1746, 0.9135], ["Y", 0.0889, 0.6923, 0.7103], ["O", 0.0312, 0.7987, 0.9077], ["Ta", 0.7883, 0.3387, 0.936], ["O", 0.734, 0.9986, 0.8917], ["O", 0.3167, 0.16, 0.9653], ["O", 0.6463, 0.6552, 0.8975], ["O", 0.362, 0.6981, 0.6233], ["O", 0.6657, 0.8308, 0.9589], ["Y", 0.8523, 0.5142, 0.6503], ["Y", 0.3404, 0.4219, 0.7087], ["O", 0.6482, 0.1925, 0.9147], ["O", 0.8727, 0.8659, 0.7254], ["Y", 0.1525, 0.4761, 0.8336], ["Y", 0.1852, 0.7527, 0.8782], ["O", 0.3484, 0.4318, 0.8317], ["Ta", 0.5764, 0.1557, 0.8096], ["O", 0.2419, 0.5624, 0.8755], ["O", 0.7211, 0.746, 0.6741], ["O", 0.1889, 0.291, 0.7414], ["O", 0.2457, 0.7672, 0.6769], ["O", 0.0904, 0.6346, 0.8399], ["O", 0.3893, 0.9483, 0.8045], ["Ta", 0.0658, 0.9448, 0.8244], ["O", 0.5108, 0.0079, 0.621], ["Y", 0.7647, 0.2022, 0.8715], ["O", 0.146, 0.8219, 0.962], ["Y", 0.6916, 0.0718, 0.7371], ["O", 0.8186, 0.2617, 0.6649], ["N", 0.0192, 0.0528, 0.6262], ["O", 0.0028, 0.5141, 0.6805], ["Y", 0.8794, 0.5417, 0.8249], ["N", 0.5869, 0.5998, 0.7239], ["O", 0.3634, 0.5265, 0.6698], ["Ta", 0.7832, 0.6938, 0.7076], ["O", 0.713, 0.8314, 0.6201], ["O", 0.9449, 0.2889, 0.843], ["O", 0.8355, 0.6496, 0.6207], ["O", 0.2069, 0.159, 0.8449], ["O", 0.9194, 0.3286, 0.9088], ["Y", 0.4321, 0.5374, 0.8713], ["O", 0.9094, 0.9634, 0.8357], ["Y", 0.3188, 0.0002, 0.9368], ["Y", 0.1609, 0.4542, 0.764], ["O", 0.7973, 0.6559, 0.8549], ["O", 0.6894, 0.4549, 0.6851], ["O", 0.3234, 0.4233, 0.9096], ["O", 0.5508, 0.7436, 0.8484], ["O", 0.5731, 0.1137, 0.7696], ["Y", 0.8284, 0.4307, 0.7552], ["O", 0.2899, 0.6366, 0.7994], ["O", 0.1315, 0.3086, 0.8003], ["O", 0.8624, 0.1145, 0.7675], ["O", 0.8055, 0.1785, 0.9592], ["N", 0.8043, 0.5214, 0.9195], ["Y", 0.3409, 0.324, 0.6415], ["O", 0.3544, 0.9468, 0.8958], ["O", 0.865, 0.6961, 0.9638], ["O", 0.8871, 0.1429, 0.7124], ["O", 0.5282, 0.39, 0.8758], ["O", 0.7936, 0.4185, 0.8641], ["Ta", 0.5548, 0.2724, 0.697], ["Y", 0.5418, 0.6869, 0.6453], ["Y", 0.9061, 0.1356, 0.811], ["O", 0.8672, 0.6101, 0.7326], ["Ta", 0.9976, 0.6771, 0.9362], ["O", 0.6779, 0.3304, 0.622], ["Y", 0.4991, 0.8194, 0.8105], ["Ta", 0.5269, 0.7211, 0.7383], ["O", 0.6691, 0.3323, 0.9647], ["Y", 0.9012, 0.8391, 0.6434], ["Ta", 0.9429, 0.3347, 0.7005]]}, "definitions": "The barrier for holes is the channel's valence edge less the insulator's, and that for electrons is the insulator's conduction edge less the channel's. By our own rule, the glass's valence edge passes over one filled level for every 20 anions, which in oxides usually puts it 0.2 to 0.7 eV under the highest, and with nitrogen can put it further. Its conduction edge passes over up to as many empty levels that are spread over fewer than ten atoms.", "run_times": ["r²SCAN and HSE06 on the channel's crystal (4 atoms): 11 s on 16 vCPUs (Intel Xeon).", "melt, quench and vibrations of the glass with PET-MAD, 6 runs (98 atoms): 723 to 1,989 s each on 4 vCPUs (AMD EPYC, Intel Xeon).", "r²SCAN relaxation of the glass in the DFT code, 6 runs (98 atoms): 252 to 1,054 s each on 16 vCPUs (AMD EPYC, Intel Xeon).", "levels of the glass in the DFT code, once with HSE06 and twice with dielectric-dependent PBE0, 6 runs (98 atoms): 212 to 348 s each on 16 vCPUs (AMD EPYC, Intel Xeon).", "melt and quench of the insulator on the channel with PET-MAD, 10 runs (285 atoms): 1,386 to 3,590 s each on 16 vCPUs (AMD EPYC).", "r²SCAN relaxation of the stack in the DFT code, 10 runs (375 atoms): 391 to 868 s each on 16 vCPUs (AMD EPYC, Intel Xeon)."]}